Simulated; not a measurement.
{"formula": "La3BiO7", "space_group": "Cmcm", "property": "surface energy and band edges", "of": {"face": "(0 0 1)", "terminations": ["2 O, with LaBi at 0.22 Å beneath it as cut", "La2O3, with 2 O at 1.78 Å beneath it as cut"]}, "method": {"name": "r²SCAN on a slab, with HSE06 for the band edges that are marked so", "program": "dft", "known_error": "In our tests on ten faces, ionisation energies were on average 0.4 eV off in HSE06 and 0.8 in r²SCAN, and up to 1.1 and 1.7 too low (MgO), and seven faces' affinities 0.3 and 0.4 eV off on average, and up to 0.9 and 1.2; the surface energy is untested."}, "notes": ["The band edges are the crystal's own, and leave out the face's states in the gap, which either side may hold.", "The cut breaks 13.6 La–O (2.43 to 2.57 Å) and 2.3 Bi–O (2.14 Å) bonds per nm², for the two new faces together.", "The slab's two sides differ, so its energy and stress are their means, and any pair of numbers is in the order of the terminations.", "The slab is bare and stoichiometric. A learned potential (PET-OMat) chose its cut and starting positions, from which r²SCAN relaxed it, with its middle held. A reconstruction may have been missed.", "The remaining notes are on the crystal's structure and ground state.", "The gap in r²SCAN is typically 20 to 30% too narrow, by our tests."], "structure": {"cell": {"a": 7.856, "b": 11.203, "c": 7.996}, "sites": [["La", "4a", 0, 0, 0], ["La", "8g", 0.2358, 0.2642, 0.25], ["Bi", "4b", 0, 0.5, 0], ["O", "4c", 0, 0.1349, 0.25], ["O", "4c", 0, 0.4314, 0.25], ["O", "4c", 0, 0.8718, 0.25], ["O", "16h", 0.198, 0.3763, 0.5275]], "relaxed_in": "r²SCAN", "starting_structure": "a calculated one from the Alexandria database", "slab": {"atoms": 66, "thickness_A": 24.0, "surface_cell": {"a": 6.84, "b": 6.84, "gamma": 109.9}}}, "values": {"mean_surface_energy_J_per_m2": 1.06, "ionisation_energy_eV": [5.87, 4.2], "electron_affinity_eV": [4.04, 2.37], "ionisation_energy_hse06_eV": [6.51, 4.82], "electron_affinity_hse06_eV": [3.79, 2.1], "filled_surface_states_above_valence_top_eV": 0.43, "mean_tensile_surface_stress_averaged_over_directions_N_per_m": 0.5, "outer_atoms_move_out_from_slab_middle_A": [{"O": -0.03}, {"La": -0.17, "O": {"least": -0.25, "greatest": 0.01}}]}, "ground_state": {"method": "r²SCAN", "program": "dft", "energy_above_hull_meV_per_atom": 0, "magnetic_order": "none"}, "notes_on_the_results": {"notes": ["The values leave out spin–orbit coupling, which takes the crystal's gap from 1.83 to 1.86 eV, and can move both band edges.", "Another cut of this face gives 1.04 J/m²."]}, "run_times": {"this_property": ["The learned potential PET-OMat, first guess at the structure, which DFT may not use (22 atoms): 9 s on 4 vCPUs (AMD EPYC).", "The learned potential PET-OMat, screening and relaxations of candidate slabs, 4 runs: from 2.5 min (at most 128 atoms, 1 face) to 6.9 min (at most 128 atoms, 13 faces) on 16 vCPUs, summing to 16 min.", "r²SCAN relaxation in a fixed cell, 3 runs (88 atoms, 6 k-points, cell with vacuum): from 44 s (7 steps) to 3.0 min (13 steps) on 16 vCPUs, summing to 4.5 min.", "r²SCAN single point, 5 runs: from 65 s (44 atoms, 24 k-points) to 4.4 min (88 atoms, 6 k-points, cell with vacuum) on 4 vCPUs, summing to 9.6 min.", "r²SCAN single point, 2 runs (88 atoms, cell with vacuum): 28 s (6 k-points) and 72 s (12 k-points) on 16 vCPUs.", "r²SCAN relaxation in a fixed cell, 9 runs (cell with vacuum): from 44 s (44 atoms, 9 k-points, 7 steps) to 5.8 min (132 atoms, 6 k-points, 10 steps) on 16 vCPUs, summing to 17 min.", "r²SCAN single point (132 atoms, 6 k-points, cell with vacuum): 5 s on one H100 GPU.", "r²SCAN single point, 17 runs (cell with vacuum): from 22 s (66 atoms, 9 k-points) to 3.6 min (132 atoms, 12 k-points) on 16 vCPUs, summing to 19 min.", "r²SCAN single point, 5 runs: from 20 s (22 atoms, 36 k-points) to 2.7 min (22 atoms, 616 k-points) on 4 vCPUs (Intel Xeon), summing to 5.6 min.", "r²SCAN single point with band energies, 6 runs (cell with vacuum): from 69 s (66 atoms, 9 k-points, bands at 13 k-points) to 7.1 min (132 atoms, 12 k-points, bands at 14 k-points) on 16 vCPUs (Intel Xeon), summing to 24 min.", "r²SCAN single point with band energies, 2 runs (22 atoms, bands at 1 k-point): 14 s (3×3×3 k-mesh) and 24 s (36 k-points) on 4 vCPUs (Intel Xeon).", "HSE06 single point with band energies (22 atoms, 36 k-points, bands at 1 k-point): 68 s on 16 vCPUs (Intel Xeon).", "HSE06 single point, 6 runs (cell with vacuum): from 54 s (44 atoms, 4 k-points) to 19 min (88 atoms, 6 k-points) on 16 vCPUs (Intel Xeon), summing to 33 min.", "Together these used 32 vCPU-hours and 5 s of an H100.", "These runs were for 7 cuts of its faces together."]}}